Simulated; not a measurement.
{"formula": "SmNiZn", "space_group": "P-62m", "property": "Bader charges", "method": {"name": "r²SCAN, with Bader's analysis of the density", "program": "our DFT code", "known_error": "In our tests on ten compounds of lanthanides with 4f in the core, our DFT code's charge on the lanthanide was 0.03 to 0.08 e higher than VASP's, and no other element's differed by more."}, "notes": ["Sites are numbered by element in the order of the structure's list, and are given only where an element's atoms differ by 0.05 e or more.", "A Bader charge is not an oxidation state: in a salt it's usually smaller, and in an alloy it also counts how the atoms share the space.", "Our own script averages the atoms' charges, and gives any maximum of the density on a bond between two like atoms of a non-metal or metalloid to those atoms.", "Electrons between the atoms, as in an electride, count as an atom's unless the density has a maximum there.", "The remaining notes are on the crystal's structure and ground state.", "Sm is calculated as trivalent, with its 4f electrons held in the core, so their moment and levels are left out. Its PAW file is pslibrary's, regenerated with an added f projector that was set by agreement with VASP."], "structure": {"cell": {"a": 7.077, "c": 3.785}, "sites": [["Sm", "3f", 0.4134, 0, 0], ["Ni", "1a", 0, 0, 0], ["Ni", "2d", "1/3", "2/3", 0.5], ["Zn", "3g", 0.7655, 0, 0.5]], "relaxed_in": "r²SCAN", "starting_structure": "a calculated one from the Materials Project"}, "values": {"mean_charges_e": {"Sm": 1.34, "Ni": -1.01, "Zn": -0.34}, "charges_of_unlike_sites_e": {"Ni1": -0.78, "Ni2": -1.12}, "mean_basin_volumes_Å3": {"Sm": 18.7, "Ni": 18.5, "Zn": 17.5}}, "ground_state": {"method": "r²SCAN", "program": "our DFT code", "energy_above_hull_meV_per_atom": 1, "magnetic_order_without_4f_moments": "none"}, "run_times": {"this_property": ["Our DFT code, r²SCAN single point with Bader charges (9 atoms, 637 k-points): 60 s on 4 vCPUs (Intel Xeon)."]}}